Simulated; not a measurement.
{"formula": "Y2MgNi2", "space_group": "Immm", "property": "Bader charges", "method": {"name": "r²SCAN, with Bader's analysis of the density", "program": "our DFT code", "known_error": "In our tests on over 100 crystals, our DFT code's and VASP's mean charges of an element differed by 0.01 e in the median, and by about 0.3 e at most, in perchlorates, where our DFT code's match a calculation with all the electrons."}, "notes": ["A Bader charge is not an oxidation state: in a salt it's usually smaller, and in an alloy it also counts how the atoms share the space.", "Our own script averages the atoms' charges, and gives any maximum of the density on a bond between two like atoms of a non-metal or metalloid to those atoms.", "Electrons between the atoms, as in an electride, count as an atom's unless the density has a maximum there."], "caution": "The crystal's structure or ground state is in some doubt; see the notes after the results.", "values": {"mean_charges_e": {"Y": 1.43, "Mg": 1.23, "Ni": -2.04}, "mean_basin_volumes_Å3": {"Y": 17.5, "Mg": 8.9, "Ni": 27.8}}, "structure": {"cell": {"a": 4.35, "b": 5.635, "c": 8.122}, "sites": [["Y", "4i", 0, 0, 0.2925], ["Mg", "2b", 0, 0.5, 0.5], ["Ni", "4g", 0, 0.2896, 0]], "relaxed_in": "r²SCAN", "starting_structure": "a calculated one from the Alexandria database"}, "ground_state": {"method": "r²SCAN", "program": "our DFT code", "energy_above_hull_meV_per_atom": 27, "magnetic_order": "none"}, "notes_on_the_results": {"notes": ["The remaining notes are on the crystal's structure and ground state.", "Another structure of this formula, one from the Materials Project in space group P4/mbm, lies 22 meV per atom below the crystal."]}, "run_times": {"this_property": ["Our DFT code, r²SCAN single point with Bader charges (5 atoms, 864 k-points): 18 s on 4 vCPUs (Intel Xeon)."]}}